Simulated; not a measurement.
{"formula": "K7TaAs4", "space_group": "Pmn2_1", "property": "dielectric response", "method": {"name": "r²SCAN perturbation theory for the field, and r²SCAN+rVV10 finite displacements for the vibrations, at 0 K", "program": "dft", "known_error": "In our tests against measurements, in r²SCAN, electronic permittivities over 5, in transition metals' compounds, were typically 16% too high (12 crystals), and static ones under 20 in those compounds were 13% off (10, mostly measured at room temperature)."}, "notes": ["The indices and the reflectance, at normal incidence, hold well below the gap and above the vibrations, and the polarisability is by Clausius and Mossotti's relation. A single permittivity is a mean over directions, and the single index and the reflectance follow from the mean electronic permittivity. The principal indices are listed lowest first, and the birefringence is their spread.", "Tensors have x along a and y in the plane of a and b, and a Born tensor is that of the atom at its site's listed position, with a row for each direction of the field. An element's sites are numbered in the structure's order.", "The listed frequencies are harmonic, at Γ and transverse, with each degenerate set given once. Stability away from Γ wasn't calculated.", "The static permittivity is for a cell that keeps its shape, so it leaves out any part from a piezoelectric strain.", "The values leave out spin–orbit coupling.", "The remaining notes are on the crystal's structure and ground state.", "The gap in r²SCAN+rVV10 is typically 20 to 30% too narrow, by our tests."], "caution": "Some of these results are doubtful; see the notes after them.", "structure": {"cell": {"a": 10.118, "b": 9.11, "c": 8.223}, "sites": [["K", "2a", 0, 0.0415, 0], ["K", "2a", 0, 0.3426, 0.2046], ["K", "2a", 0, 0.9104, 0.4722], ["K", "4b", 0.2088, 0.5351, 0.4918], ["K", "4b", 0.2145, 0.167, 0.6618], ["Ta", "2a", 0, 0.6782, 0.8678], ["As", "2a", 0, 0.4136, 0.7888], ["As", "2a", 0, 0.6857, 0.1687], ["As", "4b", 0.2051, 0.8107, 0.7717]], "relaxed_in": "r²SCAN+rVV10", "starting_structure": "a measured one from the Crystallography Open Database"}, "values": {"static_permittivity": 10.4, "electronic_permittivity": 5.22, "ionic_permittivity": 5.22, "refractive_index": 2.29, "principal_refractive_indices": [2.273, 2.277, 2.307], "birefringence": 0.034, "reflectance_below_the_gap": 0.153, "electronic_polarisability_Å3_per_formula_unit": 52.9, "static_permittivity_tensor": [[11.1, 0, 0], [0, 9.83, 0], [0, 0, 10.4]], "electronic_permittivity_tensor": [[5.32, 0, 0], [0, 5.18, 0], [0, 0, 5.17]], "born_charges_e": [{"site": "K1", "mean": 1.21, "tensor": [[1.11, 0, 0], [0, 1.64, 0.17], [0, 0.2, 0.88]]}, {"site": "K2", "mean": 1.01, "tensor": [[1.16, 0, 0], [0, 0.84, -0.09], [0, -0.28, 1.04]]}, {"site": "K3", "mean": 1.16, "tensor": [[1.0, 0, 0], [0, 1.16, -0.14], [0, 0.08, 1.31]]}, {"site": "K4", "mean": 0.97, "tensor": [[1.08, -0.32, -0.17], [-0.41, 0.7, 0.14], [-0.09, 0.06, 1.12]]}, {"site": "K5", "mean": 1.01, "tensor": [[0.95, 0.14, -0.16], [-0.09, 1.13, -0.04], [-0.26, -0.12, 0.95]]}, {"site": "Ta", "mean": 1.97, "tensor": [[2.34, 0, 0], [0, 1.96, -0.13], [0, 0.01, 1.61]]}, {"site": "As1", "mean": -2.26, "tensor": [[-1.45, 0, 0], [0, -3.73, -0.62], [0, -0.74, -1.59]]}, {"site": "As2", "mean": -2.21, "tensor": [[-1.34, 0, 0], [0, -1.26, 0], [0, -0.2, -4.04]]}, {"site": "As3", "mean": -2.41, "tensor": [[-3.44, -1.2, 0.76], [-0.89, -2.14, 0.4], [0.74, 0.39, -1.67]]}], "infrared_active_frequencies_cm-1": [50, 53, 53, 60, 61, 62, 67, 70, 75, 78, 82, 83, 87, 88, 88, 89, 93, 94, 103, 104, 105, 109, 112, 113, 117, 117, 121, 123, 123, 124, 127, 130, 132, 134, 135, 137, 139, 144, 146, 147, 149, 153, 159, 162, 163, 173, 176, 213, 217, 223, 231, 239, 240, 244], "permittivity_that_each_adds": [0.09, 0.13, 0.04, 0.16, 0.47, 0.4, 0.23, 0.12, 0.13, 0.27, 0.04, 0.1, 0.28, 0.01, 0.02, 0.37, 0.03, 0.05, 0.08, 0.08, 0.04, 0.0, 0.08, 0.05, 0.0, 0.0, 0.0, 0.05, 0.0, 0.02, 0.08, 0.13, 0.0, 0.01, 0.1, 0.14, 0.01, 0.05, 0.18, 0.07, 0.04, 0.15, 0.05, 0.07, 0.12, 0.0, 0.01, 0.29, 0.05, 0.03, 0.03, 0.12, 0.12, 0.01], "other_optical_frequencies_cm-1": [44, 45, 72, 73, 83, 88, 99, 102, 110, 122, 131, 134, 143, 162, 223], "highest_polar_longitudinal_frequency_cm-1": 253}, "ground_state": {"method": "r²SCAN+rVV10", "program": "dft", "energy_above_hull_meV_per_atom": 0, "magnetic_order": "none"}, "notes_on_the_results": {"notes": ["Of the 5.22 that the ions add to the mean permittivity, 0.47 comes from the vibration at 61 cm⁻¹ (kinetic energy 80% K and 15% As). The lowest vibration that adds 0.1 or more is at 53 cm⁻¹ (84% K and 16% As), and adds 0.13. The polar vibrations' mean frequency, weighted by what each adds and taken over inverse squares, is 85 cm⁻¹.", "The lowest optical vibration's kinetic energy is 42% As, 39% K and 19% Ta, and the highest one's 64% As and 34% Ta.", "The stiffness against its softest strain is too small, or too uncertain, to tell whether the structure is mechanically stable."]}, "run_times": {"this_property": ["r²SCAN+rVV10 finite-difference Γ-point phonons with their ground state (24 atoms, 24 k-points): 13 min on 16 vCPUs (Intel Xeon).", "r²SCAN DFPT permittivity and Born charges with their ground state (24 atoms, 24 k-points, further k-points of its own for the field's response): 69 s on 16 vCPUs (Intel Xeon).", "Together these used 3.8 vCPU-hours."]}}